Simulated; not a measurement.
{"formula": "TaFeCoAl", "space_group": "F-43m", "property": "magnetic ground state among collinear orders", "method": {"name": "r²SCAN", "program": "dft", "known_error": "On metals of V to Ni other than oxides and halides in our tests, it told rightly whether a magnet has a net moment or is an antiferromagnet in 82 of 96, made strong magnets' net moments 14% too large on average, and gave moments to 13 of 22 that have no magnetic order. Its competing phases and elements may have used any of our builds. Put on one zero, their energies agreed within 0.13 meV per atom in nine of ten, but about one magnetic run in fifty ended in another state."}, "notes": ["The moments are spins alone, and a site's is that within a sphere whose radius is about 0.4 of its atom's shortest bond.", "The values with spin–orbit coupling rest on a further run, with no atom moved and the spins started along c. All the others leave it out.", "r²SCAN puts the magnetic metals Cr, Fe and Co too low in energy beside many of their compounds, so one that has been made can seem unstable, most of all where that element is among its competing phases.", "Plain r²SCAN's moments in the antiferromagnetic metals that we tested were about right where the measured ones are large, but 1 to 2 μB too high where those are about 2 μB or less. Plain r²SCAN also gives moments, small or large, to many metals that have no magnetic order."], "caution": "Some of these results are doubtful; see the notes after them.", "structure": {"cell": {"a": 5.928}, "sites": [["Ta", "4a", 0, 0, 0], ["Fe", "4c", 0.25, 0.25, 0.25], ["Co", "4d", 0.75, 0.75, 0.75], ["Al", "4b", 0.5, 0.5, 0.5]], "relaxed_in": "r²SCAN", "starting_structure": "a calculated one from the Open Quantum Materials Database"}, "values": {"magnetic_order": "antiferromagnetic", "kind_of_order_is_decided_in_this_method": true, "net_moment_μB_per_formula_unit": 0.0, "site_moments_μB": {"Fe": [1.37, -1.37], "Co": [1.21, -1.21]}, "with_spin_orbit": {"sizes_of_spin_moments_μB": {"Fe": 1.37, "Co": 1.2}}, "without_it_on_the_same_k_points": {"sizes_of_spin_moments_μB": {"Fe": 1.37, "Co": 1.21}}, "list_of_orders": [{"order": "the ground state's order (spins opposed in 1/3 of the Co–Fe pairs at 2.95 Å and all at 5.10 Å)", "energy_meV_per_magnetic_atom": -52}, {"order": "spins opposed in half of the Co–Fe pairs at 2.95 Å and all at 5.10 Å (0.6 to 1.5 μB on Fe)", "energy_meV_per_magnetic_atom": -14.0}, {"order": "parallel spins (0.7 μB on Fe and 0.8 μB on Co)", "energy_meV_per_magnetic_atom": 0}, {"order": "spins opposed in half of the Co–Fe pairs at 2.95 Å and half at 5.10 Å", "energy_meV_per_magnetic_atom": 24}, {"order": "Co opposed to Fe (spins opposed in all of the Co–Fe pairs at 2.95 Å and all at 5.10 Å) (0.7 μB on Fe and 0.6 μB on Co)", "energy_meV_per_magnetic_atom": 139}]}, "ground_state": {"method": "r²SCAN", "program": "dft", "energy_above_hull_meV_per_atom": 15}, "notes_on_the_results": {"notes": ["By their coarse meshes of k-points, the list's energies can be several meV off.", "Spins are opposed in 1/3 of the Co–Fe pairs at 2.96 Å and in 2/3 of the Co–Co pairs at 4.19 Å. The spins form alternating (100) layers, 3.0 Å apart.", "This is the lowest state found from 15 collinear starts. The list's distances and energies, per Fe or Co atom, are from rougher runs with fewer k-points, on the structure relaxed from parallel spins. With the two compared states relaxed and with the full k-points, this state lies 72 meV per Fe or Co atom below parallel spins. The list leaves out further states, from +59 up.", "In its magnetic order, a distortion strains the crystal by up to 2.2%, which is averaged out in the structure that is given."]}}